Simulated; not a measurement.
{"reaction": "YCl3(PMe3) → YCl3 + PMe3", "what": "Loss of PMe3 from trichloro(trimethylphosphine)yttrium as a neutral molecule, in the gas", "ligands": {"PMe3": "trimethylphosphine"}, "about": "Each species is calculated as one uncharged molecule in vacuum, in its lowest form found, whatever its form in a real solid, liquid or vapour. Molecules are chosen to fill series, and some have never been made.", "series": ["Loss of PMe3 from MCl3(PMe3) as a neutral molecule, in the gas", "Loss of L from YCl3L as a neutral molecule, in the gas"], "method": {"program": "The DFT code, in Gaussian basis sets, with all electrons and scalar relativity (X2C).", "structures": "Shapes, conformers and spins were searched with the learned potential OrbMol-v2. The lowest few of each spin were then relaxed in PBE0-D3(BJ), which also gave the harmonic vibrations. That used x2c-TZVPPall on C and H, and the energies' basis on other atoms.", "energies": "Single points on those structures, each with a search for lower electronic states, in x2c-TZVPPall (quadruple zeta from K on) with added diffuse functions, and with no counterpoise correction. Open shells are unrestricted, and so is a singlet where that lowers it. Each species has the spin that is lowest in ωB97M-V, which is the main method. ωB97M(2) is a double hybrid.", "CCSD(T)": "On restricted Hartree–Fock orbitals, in x2c-TZVPPall, plus MP2's change on going to x2c-QZVPPall with added diffuse functions. Hf to Hg instead have cc-pwCVTZ-PP and cc-pwCVQZ-PP, with core potentials. The valence is correlated, with any shells just under it, and the rest is frozen. It isn't extrapolated to a complete basis.", "thermal_terms": "An ideal gas at 1 bar, of rigid rotors with PBE0-D3(BJ)'s unscaled harmonic vibrations. The entropy of modes under about 100 cm⁻¹ is damped by Grimme's formula. Only one conformer counts, so entropies and free energies of floppy molecules are rough. All the methods share these terms, and the spin–orbit shift.", "charges_and_bond_orders": "Intrinsic charges and spin populations come from the DFT code's own form of intrinsic atomic orbitals, and bond orders are Wiberg–Mayer indices in similar orbitals.", "spin_orbit_coupling": "Its shift is that of self-consistent two-component PBE0, in a triple-zeta basis with spin–orbit core potentials on heavy atoms. A light degenerate radical has its first-order lowering instead, and a free F, Cl or Br atom has its hydride's shift plus that lowering (an atom's from the DFT code's built-in PBE atom)."}, "check_against_measurements": "This reaction counts as unchecked, as the check had too few cases like it. On 25 measured binding enthalpies of neutral ligands (mostly CO on transition metals, and amines and ethers on group 13), ωB97M-V is off by a mean of 13 kJ/mol (12%), and misses the marks that were set beforehand.", "check_of_the_search": "Of 139 random reactions that were searched again, with 2.5 times the effort and other random starts, 0 of 263 species and 2 of 32 saddles came out over 4 kJ/mol lower. The largest fall in a barrier was 41 kJ/mol (13%). The reaction enthalpies moved by a mean of 0.1 kJ/mol (0.04%). That leaves out 1 whose repeat hadn't ended.", "products_less_reactants": {"enthalpy_at_298_K_kJ_per_mol": {"ωB97M-V": 136.9, "PBE0-D3(BJ)": 146.5, "r²SCAN-D4": 141.2, "ωB97M(2)": 140.2, "CCSD(T)": 140.2}, "agreement": "The 5 values agree on its sign. They span 10 kJ/mol, or 7% of ωB97M-V's.", "its_parts_kJ_per_mol": {"ωB97M-V electronic energy": 144.0, "spin–orbit shift": 0.0, "PBE0-D3(BJ) zero-point energy": -4.7, "heating to 298 K": -2.4}, "PBE0-D3(BJ)_entropy_at_298_K_J_per_mol_K": 151, "ωB97M-V_Gibbs_energy_at_1_bar_kJ_per_mol": {"298 K": 92, "500 K": 58, "700 K": 25}, "D3(BJ)_dispersion's_part_of_PBE0's_value_kJ_per_mol": 20.3}, "the_broken_bond_in_PBE0-D3(BJ)": {"ligand": "PMe3", "distances_Å": {"Y–P": 2.827}, "bond_order": 0.55, "relaxed_force_constant_N_per_m": 77, "ligand's_intrinsic_charge_e": 0.33, "ligand's_Bader_charge_e": 0.15, "electronic_energy_to_part_the_unrelaxed_fragments_kJ_per_mol": 167, "their_relaxation_afterwards_kJ_per_mol": {"the rest": -2, "the ligand": -11}}, "ceilings_on_the_rate": {"method": "A rough ceiling, as no path was searched: the equilibrium constant, times the rate at which the two products would rejoin if every collision of hard spheres 5 Å across did so, and at most kT/h. A barrier to rejoining, a change of spin or the need to line up makes the real rate lower, perhaps by powers of ten. It's the forward rate alone, in the high-pressure limit, so a small molecule at a reactor's pressure can be far slower, and a surface far faster. The rates aren't checked against measurements, and an error of 10 kJ/mol changes one 8-fold at 300 °C. The methods share their entropies, whose error can be tenfold too, and isn't in the spread.", "200 °C": {"log10_of_the_rate_per_s": {"ωB97M-V": 2.8, "PBE0-D3(BJ)": 1.7, "r²SCAN-D4": 2.3, "ωB97M(2)": 2.4, "CCSD(T)": 2.4}, "spread_across_methods_in_powers_of_ten": 1.1, "in_ωB97M-V": {"set_by": "the products' parting", "ΔH_kJ_per_mol": 134, "log10_of_the_prefactor_of_exp(−ΔH/RT)_per_s": 17.6}}, "300 °C": {"log10_of_the_rate_per_s": {"ωB97M-V": 5.5, "PBE0-D3(BJ)": 4.6, "r²SCAN-D4": 5.1, "ωB97M(2)": 5.2, "CCSD(T)": 5.2}, "spread_across_methods_in_powers_of_ten": 0.9, "in_ωB97M-V": {"set_by": "the products' parting", "ΔH_kJ_per_mol": 133, "log10_of_the_prefactor_of_exp(−ΔH/RT)_per_s": 17.6}}, "400 °C": {"log10_of_the_rate_per_s": {"ωB97M-V": 7.4, "PBE0-D3(BJ)": 6.6, "r²SCAN-D4": 7.0, "ωB97M(2)": 7.1, "CCSD(T)": 7.1}, "spread_across_methods_in_powers_of_ten": 0.7, "in_ωB97M-V": {"set_by": "the products' parting", "ΔH_kJ_per_mol": 131, "log10_of_the_prefactor_of_exp(−ΔH/RT)_per_s": 17.5}}}, "species": [{"species": "YCl3(PMe3)", "name": "trichloro(trimethylphosphine)yttrium", "formula": "C3H9Cl3PY", "spin": "singlet", "starts_relaxed": {"by the learned potential": 32, "by DFT, until clearly higher": 2}, "in_PBE0-D3(BJ)": {"bonds_to_the_centre": [{"ligand": "Cl", "count": 3, "distances_Å": {"Y–Cl": 2.464}, "bond_order": 0.88, "relaxed_force_constant_N_per_m": 165, "ligand's_intrinsic_charge_e": -0.47}, {"ligand": "PMe3", "count": 1, "distances_Å": {"Y–P": 2.827}, "bond_order": 0.55, "relaxed_force_constant_N_per_m": 77, "ligand's_intrinsic_charge_e": 0.33}], "angles_degrees": {"Cl–Y–Cl": [120], "Cl–Y–P": [92]}, "centre's_charge_e": {"intrinsic": 1.09, "Bader": 2.08}, "dipole_moment_D": 5.39, "highest_filled_level_eV": -8.17, "orbital_gap_eV": 7.05, "zero_point_energy_kJ_per_mol": 307.8, "entropy_at_298_K_J_per_mol_K": 505, "strongest_harmonic_infrared_bands_[cm⁻¹,km/mol]": [[359, 218], [969, 49], [982, 79], [1314, 26], [1458, 22]], "atoms_Å": "Y 0.000 0.000 0.000; Cl 0.325 2.419 0.340; Cl -0.811 -0.836 -2.172; Cl 0.236 -1.557 1.895; C 3.895 0.152 0.522; P 2.702 -0.351 -0.752; C 3.186 0.587 -2.230; C 3.138 -2.072 -1.136; H 3.716 -0.429 1.427; H 3.743 1.206 0.757; H 4.922 -0.004 0.187; H 3.024 1.649 -2.048; H 2.555 0.283 -3.067; H 4.234 0.416 -2.482; H 4.188 -2.161 -1.419; H 2.509 -2.425 -1.954; H 2.942 -2.693 -0.261"}}, {"species": "YCl3", "name": "yttrium trichloride", "formula": "Cl3Y", "spin": "singlet", "starts_relaxed": {"by the learned potential": 16, "by DFT, until clearly higher": 3}, "in_PBE0-D3(BJ)": {"bonds_to_the_centre": [{"ligand": "Cl", "count": 3, "distances_Å": {"Y–Cl": 2.431}, "bond_order": 0.94, "relaxed_force_constant_N_per_m": 194, "ligand's_intrinsic_charge_e": -0.43}], "angles_degrees": {"Cl–Y–Cl": [120]}, "centre's_charge_e": {"intrinsic": 1.31, "Bader": 2.16}, "dipole_moment_D": 0.02, "highest_filled_level_eV": -9.13, "orbital_gap_eV": 6.29, "zero_point_energy_kJ_per_mol": 7.8, "entropy_at_298_K_J_per_mol_K": 340, "strongest_harmonic_infrared_bands_[cm⁻¹,km/mol]": [[384, 279]], "atoms_Å": "Y 0.000 0.000 0.000; Cl -0.500 -0.157 -2.374; Cl 1.723 1.524 0.785; Cl -1.231 -1.362 1.593"}}, {"species": "PMe3", "name": "trimethylphosphine", "formula": "C3H9P", "smiles": "CP(C)C", "spin": "singlet"}], "run_times": ["search over shapes, conformers and spins, with the learned potential OrbMol-v2, 3 runs (4 to 17 atoms): 13 to 74 s each on 4 vCPUs (AMD EPYC).", "PBE0-D3(BJ) relaxations and vibrations, in the DFT code (17 atoms): 307 s on 8 vCPUs (AMD EPYC).", "single points in four functionals, with PBE0's charges and bond orders, in the DFT code (17 atoms): 153 s on 8 vCPUs (AMD EPYC).", "PBE0-D3(BJ) relaxations and vibrations, in the DFT code, 2 runs (4 to 13 atoms): 23 to 115 s each on 4 vCPUs (AMD EPYC).", "single points in four functionals, with PBE0's charges and bond orders, in the DFT code, 2 runs (4 to 13 atoms): 26 to 56 s each on 4 vCPUs (AMD EPYC).", "PBE0 single points without and with spin–orbit coupling, in the DFT code (17 atoms): 21 s on 8 vCPUs (AMD EPYC).", "CCSD(T) in a triple-zeta basis, and MP2 in a quadruple-zeta one, in the DFT code (17 atoms): 345 s on 32 vCPUs (AMD EPYC).", "PBE0 single points without and with spin–orbit coupling, in the DFT code, 2 runs (4 to 13 atoms): 4 to 5 s each on 4 vCPUs (AMD EPYC).", "CCSD(T) in a triple-zeta basis, and MP2 in a quadruple-zeta one, in the DFT code (4 atoms): 13 s on 8 vCPUs (AMD EPYC).", "CCSD(T) in a triple-zeta basis, and MP2 in a quadruple-zeta one, in the DFT code (13 atoms): 18 s on 16 vCPUs (AMD EPYC).", "PBE0-D3(BJ) single points of the two unrelaxed fragments, in the DFT code (4 atoms): 12 s on 4 vCPUs (AMD EPYC)."]}